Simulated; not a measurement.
{"formula": "Pt2B", "space_group": "P6_3/mmc", "property": "cell", "units": {"volume": "Å³ per atom", "a": "Å", "c": "Å"}, "notes": ["A calculated cell leaves out zero-point and thermal expansion, unless its method names them.", "The starting structure is a calculated one from the Materials Project, with 6 atoms in the primitive cell.", "Each ground state has the lowest of a few collinear magnetic orders, which needn't be the real crystal's.", "A method without structure_from relaxed the crystal itself. Its time sums all of its runs on this crystal, with any search of magnetic orders. A method with structure_from starts from that ground state, whose runs its time leaves out, and so does one with relaxed_again_from, which then relaxes the crystal by its own method. Runs on elements and free atoms, which many crystals share, are mostly left out too. Machines differ, so like runs' times can differ severalfold. K-points are counted before symmetry."], "calculated": {"learned potentials": [{"method": "MACE-MPA-0 (a learned potential that was trained on PBE), at its own relaxed structure and not DFT's", "program": "UPET 0.3.1; MACE 0.3.16; ASE 3.30", "calculation": "a look by learned potentials", "values": {"volume": 13.18}, "vCPU_hours": 0.34, "longest_run": "The learned potentials MACE-MPA-0, PET-MAD, PET-OMat and PET-OMATPES, relaxation in each (14 atoms): 40 s on 4 vCPUs (AMD EPYC)", "time_is_shared_with": ["PET-MAD", "PET-OMATPES", "PET-OMat"]}, {"method": "PET-MAD (a learned potential that was trained on r²SCAN), at its own relaxed structure and not DFT's", "program": "UPET 0.3.1; MACE 0.3.16; ASE 3.30", "calculation": "a look by learned potentials", "values": {"volume": 12.85}, "vCPU_hours": 0.34, "longest_run": "The learned potentials MACE-MPA-0, PET-MAD, PET-OMat and PET-OMATPES, relaxation in each (14 atoms): 40 s on 4 vCPUs (AMD EPYC)", "time_is_shared_with": ["PET-OMATPES", "PET-OMat", "MACE-MPA-0"]}, {"method": "PET-OMat (a learned potential that was trained on PBE), at its own relaxed structure and not DFT's", "program": "UPET 0.3.1; MACE 0.3.16; ASE 3.30", "calculation": "a look by learned potentials", "values": {"volume": 13.02}, "vCPU_hours": 0.34, "longest_run": "The learned potentials MACE-MPA-0, PET-MAD, PET-OMat and PET-OMATPES, relaxation in each (14 atoms): 40 s on 4 vCPUs (AMD EPYC)", "time_is_shared_with": ["PET-MAD", "PET-OMATPES", "MACE-MPA-0"]}, {"method": "PET-OMATPES (a learned potential that was trained on r²SCAN), at its own relaxed structure and not DFT's", "program": "UPET 0.3.1; MACE 0.3.16; ASE 3.30", "calculation": "a look by learned potentials", "values": {"volume": 12.82}, "vCPU_hours": 0.34, "longest_run": "The learned potentials MACE-MPA-0, PET-MAD, PET-OMat and PET-OMATPES, relaxation in each (14 atoms): 40 s on 4 vCPUs (AMD EPYC)", "time_is_shared_with": ["PET-MAD", "PET-OMat", "MACE-MPA-0"]}], "the local density approximation": [{"method": "LDA", "program": "our DFT code", "values": {"volume": 12.31, "a": 2.881, "c": 10.278}, "magnetic_order": "none", "vCPU_hours": 0.054, "longest_run": "Our DFT code, LDA single point with band energies (6 atoms, 784 k-points, bands at 248 k-points): 12 s on 4 vCPUs (AMD EPYC)"}], "GGAs": [{"method": "AM05", "program": "VASP 6.6.1", "values": {"volume": 12.46, "a": 2.891, "c": 10.331}, "magnetic_order": "none"}, {"method": "BLYP", "program": "our DFT code", "values": {"volume": 13.8, "a": 3.02, "c": 10.487}, "magnetic_order": "none", "vCPU_hours": 0.068, "longest_run": "Our DFT code, BLYP relaxation (6 atoms, 676 k-points, 6 steps): 11 s on 4 vCPUs (AMD EPYC)"}, {"method": "PBE", "program": "VASP 6.6.1", "values": {"volume": 13.0, "a": 2.941, "c": 10.417}, "magnetic_order": "none"}, {"method": "PBE", "program": "our DFT code", "values": {"volume": 13.0, "a": 2.94, "c": 10.42}, "magnetic_order": "none", "vCPU_hours": 0.063, "longest_run": "Our DFT code, PBE relaxation (6 atoms, 676 k-points, 7 steps): 11 s on 4 vCPUs (AMD EPYC)"}, {"method": "PBEsol", "program": "our DFT code", "values": {"volume": 12.55, "a": 2.899, "c": 10.342}, "magnetic_order": "none", "vCPU_hours": 0.056, "longest_run": "Our DFT code, PBEsol single point with band energies (6 atoms, 784 k-points, bands at 248 k-points): 12 s on 4 vCPUs (AMD EPYC)"}, {"method": "PBEsol", "program": "VASP 6.6.1", "values": {"volume": 12.55, "a": 2.9, "c": 10.336}, "magnetic_order": "none"}, {"method": "revPBE", "program": "our DFT code", "values": {"volume": 13.17, "a": 2.954, "c": 10.454}, "magnetic_order": "none", "vCPU_hours": 0.063, "longest_run": "Our DFT code, revPBE relaxation (6 atoms, 1,445 k-points, 4 steps): 10 s on 4 vCPUs (AMD EPYC)"}, {"method": "RPBE", "program": "our DFT code", "values": {"volume": 13.23, "a": 2.959, "c": 10.467}, "magnetic_order": "none", "vCPU_hours": 0.06, "longest_run": "Our DFT code, RPBE relaxation (6 atoms, 1,445 k-points, 4 steps): 10 s on 4 vCPUs (AMD EPYC)"}], "GGAs with dispersion forces": [{"method": "BEEF-vdW", "program": "VASP 6.6.1", "values": {"volume": 13.22, "a": 2.959, "c": 10.466}, "magnetic_order": "none"}, {"method": "optB86b-vdW", "program": "VASP 6.6.1", "values": {"volume": 12.83, "a": 2.926, "c": 10.384}, "magnetic_order": "none"}, {"method": "optB88-vdW", "program": "VASP 6.6.1", "values": {"volume": 13.11, "a": 2.954, "c": 10.411}, "magnetic_order": "none"}, {"method": "PBE+D3", "program": "our DFT code", "values": {"volume": 12.59, "a": 2.904, "c": 10.348}, "magnetic_order": "none", "vCPU_hours": 0.057, "longest_run": "Our DFT code, PBE+D3 relaxation (6 atoms, 676 k-points, 6 steps): 11 s on 4 vCPUs (AMD EPYC)"}, {"method": "rev-vdW-DF2", "program": "VASP 6.6.1", "values": {"volume": 12.84, "a": 2.928, "c": 10.378}, "magnetic_order": "none"}, {"method": "revPBE+D3", "program": "our DFT code", "values": {"volume": 12.38, "a": 2.884, "c": 10.312}, "magnetic_order": "none", "vCPU_hours": 0.057, "longest_run": "Our DFT code, revPBE+D3 relaxation (6 atoms, 676 k-points, 6 steps): 11 s on 4 vCPUs (AMD EPYC)"}, {"method": "rVV10", "program": "VASP 6.6.1", "values": {"volume": 13.39, "a": 2.973, "c": 10.495}, "magnetic_order": "none"}, {"method": "vdW-DF-cx", "program": "VASP 6.6.1", "values": {"volume": 12.67, "a": 2.911, "c": 10.357}, "magnetic_order": "none"}, {"method": "vdW-DF2", "program": "VASP 6.6.1", "values": {"volume": 14.31, "a": 3.056, "c": 10.617}, "magnetic_order": "none"}, {"method": "vdW-DF3-opt2", "program": "VASP 6.6.1", "values": {"volume": 12.81, "a": 2.925, "c": 10.372}, "magnetic_order": "none"}], "meta-GGAs": [{"method": "LAK", "program": "VASP 6.6.1", "values": {"volume": 13.34, "a": 2.977, "c": 10.426}, "magnetic_order": "none"}, {"method": "MS2", "program": "VASP 6.6.1", "values": {"volume": 12.47, "a": 2.892, "c": 10.331}, "magnetic_order": "none"}, {"method": "revTPSS", "program": "VASP 6.6.1", "values": {"volume": 12.5, "a": 2.891, "c": 10.367}, "magnetic_order": "none"}, {"method": "r²SCAN", "program": "our DFT code", "values": {"volume": 12.79, "a": 2.928, "c": 10.333}, "magnetic_order": "none", "vCPU_hours": 0.096, "longest_run": "Our DFT code, r²SCAN relaxation (6 atoms, 1,445 k-points, 4 steps): 16 s on 4 vCPUs (Intel Xeon Platinum 8488C)"}, {"method": "r²SCAN", "program": "VASP 6.6.1", "values": {"volume": 12.79, "a": 2.926, "c": 10.344}, "magnetic_order": "none"}, {"method": "r²SCAN", "program": "ABINIT 10.8.3", "values": {"volume": 12.83, "a": 2.93, "c": 10.35}, "magnetic_order": "none"}, {"method": "r²SCAN+D3", "program": "our DFT code", "values": {"volume": 12.6, "a": 2.912, "c": 10.298}, "magnetic_order": "none", "vCPU_hours": 0.077, "longest_run": "Our DFT code, r²SCAN+D3 relaxation (6 atoms, 676 k-points, 5 steps): 11 s on 4 vCPUs (AMD EPYC)"}, {"method": "r²SCAN+D4", "program": "our DFT code", "values": {"volume": 12.67, "a": 2.918, "c": 10.309}, "magnetic_order": "none", "vCPU_hours": 0.077, "longest_run": "Our DFT code, r²SCAN+D4 single point (6 atoms, 576 k-points, spin-polarised, light settings): 10 s on 4 vCPUs (AMD EPYC)"}, {"method": "r²SCAN+rVV10", "program": "our DFT code", "values": {"volume": 12.65, "a": 2.915, "c": 10.312}, "magnetic_order": "none", "vCPU_hours": 0.097, "longest_run": "Our DFT code, r²SCAN+rVV10 relaxation (6 atoms, 676 k-points, 6 steps): 13 s on 4 vCPUs (AMD EPYC)"}, {"method": "r²SCAN-L", "program": "VASP 6.6.1", "values": {"volume": 13.11, "a": 2.956, "c": 10.389}, "magnetic_order": "none"}, {"method": "SCAN", "program": "VASP 6.6.1", "values": {"volume": 12.55, "a": 2.91, "c": 10.262}, "magnetic_order": "none"}], "hybrid functionals": [{"method": "B3LYP", "program": "our DFT code", "values": {"volume": 13.34, "a": 2.975, "c": 10.44}, "magnetic_order": "none", "vCPU_hours": 3.1, "longest_run": "Our DFT code, B3LYP relaxation (6 atoms, 243 k-points, spin-polarised, 6 steps): 4.1 min on 16 vCPUs (AMD EPYC)"}, {"method": "HSE06", "program": "our DFT code", "values": {"volume": 12.65, "a": 2.911, "c": 10.345}, "magnetic_order": "ferromagnetic, too faint to trust", "vCPU_hours": 1.5, "longest_run": "Our DFT code, HSE06 relaxation (6 atoms, 243 k-points, spin-polarised, 5 steps): 2.5 min on 16 vCPUs (AMD EPYC)"}, {"method": "HSE06", "program": "VASP 6.6.1", "values": {"volume": 12.63, "a": 2.902, "c": 10.387}, "magnetic_order": "none"}, {"method": "HSE06+D3", "program": "our DFT code", "values": {"volume": 12.17, "a": 2.869, "c": 10.245}, "magnetic_order": "none", "vCPU_hours": 1.8, "longest_run": "Our DFT code, HSE06+D3 relaxation (6 atoms, 243 k-points, spin-polarised, 6 steps): 2.8 min on 16 vCPUs (AMD EPYC)"}, {"method": "HSEsol", "program": "our DFT code", "values": {"volume": 12.39, "a": 2.889, "c": 10.288}, "magnetic_order": "ferromagnetic, too faint to trust", "vCPU_hours": 2.0, "longest_run": "Our DFT code, HSEsol relaxation (6 atoms, 243 k-points, spin-polarised, 6 steps): 4.8 min on 16 vCPUs (AMD EPYC)"}, {"method": "PBE0", "program": "our DFT code", "values": {"volume": 12.67, "a": 2.913, "c": 10.344}, "magnetic_order": "ferromagnetic, too faint to trust", "vCPU_hours": 3.8, "longest_run": "Our DFT code, PBE0 relaxation (6 atoms, 243 k-points, spin-polarised, 5 steps): 5.6 min on 16 vCPUs (Intel Xeon)"}, {"method": "r²SCAN0", "program": "our DFT code", "values": {"volume": 12.55, "a": 2.904, "c": 10.313}, "magnetic_order": "ferromagnetic, too faint to trust", "vCPU_hours": 3.8, "longest_run": "Our DFT code, r²SCAN0 relaxation (6 atoms, 243 k-points, 6 steps): 5.2 min on 16 vCPUs (Intel Xeon)"}, {"method": "r²SCANh", "program": "our DFT code", "values": {"volume": 12.68, "a": 2.918, "c": 10.319}, "magnetic_order": "ferromagnetic, too faint to trust", "vCPU_hours": 1.7, "longest_run": "Our DFT code, r²SCANh relaxation (6 atoms, 243 k-points, spin-polarised, 5 steps): 1.8 min on 16 vCPUs (AMD EPYC)"}]}, "without_a_value": [{"methods": ["OFR2 in VASP"], "why": "Our set-up doesn't run it."}], "notes_on_the_results": {"notes": ["This is the hexagonal structure that was first published. A later study finds Pt₂B to be monoclinic."]}}